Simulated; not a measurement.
{"formula": "YRhPdSi2", "space_group": "I-4m2", "property": "band gap", "method": {"name": "HSE06, without phonons or spin–orbit coupling", "program": "dft", "known_error": "In our tests HSE06 closed several narrow gaps, of up to 0.3 eV, and an optical one of 0.75 eV. A zero can also be false where the real crystal has a lower symmetry."}, "structure": {"cell": {"a": 4.062, "c": 10.013}, "sites": [["Y", "2a", 0, 0, 0], ["Rh", "2c", 0, 0.5, 0.25], ["Pd", "2d", 0, 0.5, 0.75], ["Si", "4e", 0, 0, 0.3824]], "relaxed_in": "r²SCAN", "starting_structure": "a calculated one from the Open Quantum Materials Database"}, "values": {"band_gap_eV": 0.0}, "ground_state": {"method": "r²SCAN", "program": "dft", "energy_above_hull_meV_per_atom": 36, "band_gap_eV": 0.0, "magnetic_order": "none"}, "run_times": {"this_property": ["HSE06 single point with band energies (5 atoms, 243 k-points, bands at 6 k-points): 23 s on 16 vCPUs (AMD EPYC)."]}}